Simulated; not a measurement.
{"formula": "KCrP2SeS6", "space_group": "C2", "property": "refractive index and optical absorption", "method": {"name": "r²SCAN+rVV10 by independent particles, moved to HSE06's gap, without excitons, local fields, phonons or spin–orbit coupling", "program": "dft", "known_error": "We have no test on magnets, and in our tests on 54 other crystals with direct gaps over 1.2 eV, it missed the refractive index measured below the gap by 3% on average."}, "notes": ["In a magnet one shift for all transitions is crude, and those within an ion's own shell, which colour many such crystals, are missing.", "HSE06 can open a false gap in a magnetic chalcogenide, pnictide or intermetallic compound of V, Cr, Fe, Co or Ni that is really a metal, or make a real gap far too wide: in one of our tests three times the measured one.", "The onsets share the error of HSE06's gap. In our tests on 44 magnetic insulators of 3d metals, HSE06 missed the measured gap, mostly an edge of absorption, by 0.7 eV on average, and was usually too wide.", "The remaining notes are on the crystal's structure and ground state.", "Without a U, the gap in r²SCAN+rVV10 of a compound with moments on an open d shell can be several times too narrow.", "r²SCAN+rVV10 can choose the wrong magnetic order, or give one to a crystal that really has none."], "structure": {"cell": {"a": 8.728, "b": 9.534, "c": 6.346, "beta": 97.53}, "sites": [["K", "2a", 0, 0, 0], ["Cr", "2b", 0, 0.3743, 0.5], ["P", "4c", 0.207, 0.7222, 0.5817], ["Se", "2b", 0, 0.8689, 0.5], ["S", "4c", 0.1472, 0.5468, 0.728], ["S", "4c", 0.1544, 0.3455, 0.2141], ["S", "4c", 0.1792, 0.2024, 0.6744]], "relaxed_in": "r²SCAN+rVV10", "starting_structure": "a calculated one from the Open Quantum Materials Database"}, "values": {"refractive_index_at_long_wavelengths": 2.32, "electronic_permittivity": 5.4, "refractive_index_at_589_nm": 2.46, "refractive_index_at_589_nm_by_polarisation": {"perpendicular to the ab plane": 2.29, "along b": 2.51, "along a": 2.58}, "birefringence_at_long_wavelengths": 0.218, "birefringence_at_589_nm": 0.286, "abbe_number": 12, "onset_of_direct_absorption_at_1_per_μm_eV": 3.04, "onset_above_band_gap_eV": 0.0, "onset_of_direct_absorption_at_10_per_μm_eV": 3.42, "direct_absorption_at_589_nm_per_μm": 0, "efficiency_of_an_ideal_solar_cell_0.5_μm_thick_by_direct_absorption_percent": 3.9}, "ground_state": {"method": "r²SCAN+rVV10", "program": "dft", "energy_above_hull_meV_per_atom": 1, "magnetic_order": "antiferromagnetic"}, "notes_on_the_results": {"notes": ["Every transition is moved up by 0.89 eV, which makes the least direct gap 3.04 eV, as in HSE06. That is also its band gap.", "The transition across r²SCAN+rVV10's least direct gap is weak: its Kane energy 2|p|²/m is 0.16 eV, as a mean over polarisations. The first transition at that point whose mean Kane energy is 1 eV or more lies 0.94 eV higher.", "Some polarisation reaches 1 per μm at 3.04 eV, and at 3.22 eV all of them do, a spread of 0.18 eV. The first polarisation lies along b and the last at 34° from c, 90° apart.", "Up to 10 eV, the mean ε₂, smoothed by 0.1 eV, has peaks of 5.8 at 5.1 eV, 5.5 at 5.9 eV and 5.9 at 9.3 eV.", "Sunlight (AM1.5G) offers 1.6 mA/cm² above the band gap of 3.04 eV, of which a film 500 nm thick on a mirror, with no reflection at its front, absorbs 1.6. With only the radiative loss of a perfect absorber with that gap, a film's efficiency would be 3.9%."]}, "run_times": {"this_property": ["HSE06 single point with band energies (22 atoms, 16 k-points, bands at 5 k-points, spin-polarised): 3.9 min on 16 vCPUs (Intel Xeon).", "r²SCAN+rVV10 single point with independent-particle optics (22 atoms, 80 k-points, 40-point k-mesh for the optics, 192 bands, k·p interpolation between the k-points, spin-polarised): 2.9 min on 16 vCPUs (Intel Xeon).", "r²SCAN+rVV10 single point with independent-particle optics (22 atoms, 80 k-points, 1 k-point for the optics, 48 empty bands, spin-polarised): 62 s on 16 vCPUs (AMD EPYC).", "Together these used 2.1 vCPU-hours."]}}